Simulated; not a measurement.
{"formula": "Mn3GeN", "space_group": "I4/mcm", "property": "optical response and colour of a metal", "method": {"name": "r²SCAN", "program": "dft", "known_error": "In our tests on 21 metals, its reflectance near 633 nm missed the measured one by 4 percentage points in the median, but by 19 to 28 in copper, TiN and AuAl₂, and in an earlier test by 38 in VN."}, "notes": ["The spectrum is that of independent particles, without local fields or spin–orbit coupling. The free electrons' damping isn't calculated, but taken as 0.1 eV. The transitions between bands are smeared by 0.1 eV, and their lifetimes, which would smooth peaks and dips, are left out.", "A reflectance is a flat surface's at normal incidence, and the colour is that of its mirror reflection in daylight. They and ε are means over polarisations. The film is free-standing and has that mean ε, and the sunlight is AM1.5G. The sphere is far smaller than the wavelength, and a value for a range is a mean over photon energy.", "These are the figures of the magnetic order that is given, and can change much with that order. The plasma energy and colour can be far off if the moments are false.", "The lowest plasmon is taken as the first energy at which ε₁ rises through zero with an ε₂ under 2, or under 5 if that zero is sharp. The strongest peak of energy loss can lie far higher. Over 8 eV ε₁ often grazes zero, so the plasmon can be many eV wide, and another zero could have counted. Its energy hasn't been tested against measurement.", "The remaining notes are on the crystal's structure and ground state.", "r²SCAN can give a metal moments that are too large, or that the real one lacks, and can choose the wrong order.", "r²SCAN's large moments on Mn made several metals' volumes over 5% too large in our tests."], "structure": {"cell": {"a": 5.534, "c": 8.19}, "sites": [["Mn", "4a", 0, 0, 0.25], ["Mn", "8h", 0.201, 0.701, 0], ["Ge", "4b", 0, 0.5, 0.25], ["N", "4c", 0, 0, 0]], "relaxed_in": "r²SCAN", "starting_structure": "a calculated one from the Materials Project"}, "values": {"unscreened_plasma_energy_of_free_electrons_eV": 3.31, "least_unscreened_plasma_energy_over_polarisations_eV": 3.0, "polarisation_of_plasmon_and_onset": "along c", "lowest_plasmon_eV": 16.11, "interband_onset_eV": null, "reflectance_percent": {"450 nm": 47, "550 nm": 50, "633 nm": 52, "650 nm": 53}, "permittivity_at_633_nm": {"ε1": 0.15, "ε2": 19}, "interband_ε2": {"0.5 eV": 57, "0.75 eV": 31, "1 eV": 30, "1.25 eV": 22, "1.5 eV": 24, "2 eV": 18, "3 eV": 14, "5 eV": 7.5}, "colour_CIELAB": {"L*": 76, "a*": 1, "b*": 3, "C*": 3}, "sunlight_absorbed_by_an_opaque_piece_percent": 46, "daylight_through_a_10_nm_film_percent": 27, "width_of_hyperbolic_range_eV": 0.0, "absorption_of_a_small_sphere_in_water_um2_per_um3": {"400 to 700 nm": 16, "700 to 1350 nm": 5.6}, "mean_interband_ε2_from_800_to_2500_nm": 30}, "ground_state": {"method": "r²SCAN", "program": "dft", "energy_above_hull_meV_per_atom": 9, "magnetic_order": "ferrimagnetic"}, "notes_on_the_results": {"notes": ["The free electrons' plasma energy is 3.31 eV (3.0 across c and 3.9 along c). The plasmon is given for light polarised along c, where the crystal conducts best. That polarisation's ε₁ first rises through zero at 1.26 eV, but with an ε₂ of 17 that is too damped to count as a plasmon. The lowest zero that is sharp, or has little loss, is the plasmon at 16.11 eV.", "For light polarised along c, the ε₂ of the transitions between bands is already over 1 at 0.3 eV, the lowest energy that is looked at, so no onset is given. A clear window, in which it stays under 1 just above the plasmon, is looked for only where the plasmon lies under 5 eV.", "At 633 nm, by axis, ε is −0.19 + 20i across c and 0.83 + 16i along c. Depending on the polarisation, it reflects 54% across c and 49% along c, a contrast of 5 points.", "The absorption of a small sphere of it in water has no strong, clear peak between 0.5 and 5 eV, but rises to 59 μm² per μm³ by 5 eV. The sphere's plasmon needs ε₁ near −3.5 and a small ε₂.", "From 4.42 eV to 5.37 eV, ε₁ is negative for one polarisation and positive for another, and that is the widest of several such stretches. But to count as hyperbolic it has to be larger in size than ε₂ in both, and no such range is 0.05 eV wide. Within that stretch it comes nearest at 4.88 eV, where ε is −0.81 + 7.8i across c and 0.92 + 7.8i along c.", "The remaining notes are on the crystal's structure and ground state.", "The crystal lies 9 meV per atom above another structure of this formula, one built by analogy with a form of V₃GeN, in space group Cmcm."]}, "run_times": {"this_property": ["r²SCAN single point with independent-particle optics (10 atoms, 9×9×9 k-mesh, 71 empty bands, k·p interpolation between the k-points, spin-polarised): 49 min on 4 vCPUs (AMD EPYC)."]}}